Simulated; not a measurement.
{"formula": "URe2", "space_group": "Cmcm", "property": "orbital make-up of the electronic states", "method": {"name": "r²SCAN, with Löwdin's projections of the states", "program": "our DFT code", "known_error": "In our tests on 61 crystals, our DFT code and VASP agreed within 0.05 eV on a centre and 1 point on a share nine times in ten, but another choice of orbitals often changes a share by 10 to 60% of itself, and typically moves a centre by 0.1 eV, or by 0.3 for an early metal's d and 0.7 for a metal's p."}, "notes": ["Our DFT code projects the states on free atoms' orbitals, made orthogonal by Löwdin's method, and our own script averages over energy, so counts and shares are approximate.", "A shell's centre is the mean energy of the middle 80% of its filled states, over all its element's atoms, and its marks are the means around their 10% and 90% points. Its count includes its share of the bonds, so a formally empty shell has one too.", "Energies are from the Fermi level, and states are counted down to −12 eV, or −17 for U 6d. A shell may have gaps between its marks, so its centre is a mean and needn't be a level. Weight in a distant band can pull a mark far out, and the centre too.", "In reality the 5f states of U are much changed by spin–orbit coupling and by correlation, which are left out, so their figures are only a rough guide.", "Densities of states are of both spins, and are converged to about 5%, except beside narrow peaks and in dips. Those at the Fermi level are averaged over about 0.1 eV, so beside a steep edge they take in its tail.", "The rest of the states lies in shells that aren't named, such as most elements' outer s, or in no orbital, as between the atoms. Most metals' empty p shells aren't projected on, so their neighbours' counts and shares take in part of that weight.", "The d shell of U is wide enough to take in part of the neighbours' states, so its weight in the filled states and at the Fermi level can be too high.", "These states are calculated without spin–orbit coupling, which would split Re 5d.", "The remaining notes are on the crystal's structure and ground state.", "A partly filled 5f shell has several states in r²SCAN, and a calculation can end in one that is up to 0.1 eV per atom above the lowest, with another gap and another ranking of the magnetic orders. In our tests, r²SCAN's volumes for metals with moments on uranium ran from 4% too small to 7% too large. An order of the 5f electrons can distort a crystal far more here than it really does: in our tests it strained a cubic one by 3.5%.", "DFT can miss strong correlation in the 5f bands of uranium, so the real states at the Fermi level may be quite different.", "r²SCAN can give a metal moments that are too large, or that the real one lacks, and can choose the wrong order."], "caution": "The crystal's structure or ground state is in some doubt; see the notes after the results.", "values": {"filled_shells": {"U 6d": {"electrons_per_atom": 3.0, "centre_eV": -2.91, "lower_mark_eV": -5.4, "upper_mark_eV": -0.7}, "U 5f": {"electrons_per_atom": 2.9, "centre_eV": -0.87, "lower_mark_eV": -2.8, "upper_mark_eV": -0.1}, "Re 5d": {"electrons_per_atom": 5.8, "centre_eV": -2.92, "lower_mark_eV": -5.1, "upper_mark_eV": -0.8}}, "states_at_the_fermi_level_per_eV_per_atom": 1.18, "mean_states_per_eV_per_atom_in_ranges_from_the_fermi_level": {"−1.5 to 0 eV": 1.26, "−0.3 to 0 eV": 1.36, "0 to 0.3 eV": 1.17, "0 to 1.5 eV": 1.71}, "shares_at_the_fermi_level_percent": {"U 5f": 55, "Re 5d": 28, "U 6d": 10, "the rest": 7}, "states_at_the_fermi_level_per_eV_per_atom_of_its_element": {"U 6d": 0.35, "U 5f": 1.94, "Re 5d": 0.5}}, "structure": {"cell": {"a": 5.883, "b": 8.63, "c": 8.604}, "sites": [["U", "8f", 0, 0.3338, 0.068], ["Re", "4a", 0, 0, 0], ["Re", "4c", 0, 0.8223, 0.25], ["Re", "8g", 0.2472, 0.5804, 0.25]], "relaxed_in": "r²SCAN", "starting_structure": "a calculated one from the Materials Project"}, "ground_state": {"method": "r²SCAN", "program": "our DFT code", "energy_above_hull_meV_per_atom": 0, "magnetic_order": "ferromagnetic", "kind_of_order_is_decided_in_this_method": false}, "notes_on_the_results": {"notes": ["Within 1.5 eV of the Fermi level the density of states, per eV and atom and averaged over about 0.1 eV, is highest (3.02) at the upper end of that range. Within 1.5 eV of the Fermi level it is lowest (1.09) at −1.45 eV.", "The remaining notes are on the crystal's structure and ground state.", "The crystal's relaxation began in space group P6_3/mmc with 12 atoms in the primitive cell, and didn't keep that symmetry.", "The ground state's moments on uranium are the spins alone, without the orbital moments that spin–orbit coupling brings. The real moments on uranium, and their order, may be quite different, and in many such metals they vanish.", "The magnetic order is undecided, since an order that lay near or below parallel spins in rougher runs has no final run on this structure."]}, "run_times": {"this_property": ["Our DFT code, r²SCAN single point with density of states (24 atoms, 96 k-points, 704-point k-mesh for the density of states, spin-polarised): 7.2 min on 16 vCPUs (AMD EPYC)."]}}